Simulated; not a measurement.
{"material": "amorphous Al₂Ti₂O₇ on GaN", "family": "amorphous insulators on GaN and silicon carbide", "design": {"channel": "GaN", "host": "Ti", "guest": "Al", "share": 0.5, "nitrogen": 0}, "what": "one cell of amorphous Al₂Ti₂O₇", "formula": "Al20Ti20O70", "method": "Quenched from the melt with the learned potential PET-MAD, which also gave the vibrations, and relaxed with its cell in r²SCAN (our DFT code). The gap with vibrations is from one snapshot, so its difference from the gap at rest is noisy. A gap is at Γ. It passes over one filled level for every 20 anions, and up to as many empty ones that are spread over fewer than ten atoms. The optical permittivity is from r²SCAN in VASP.", "check_against_measurements": {"summary": "Barriers for holes were compared with 18 photoemission values from three groups, mostly of simple oxides on GaN. A change of insulator within one group's values was 0.63 eV off, against 1.03 eV for predicting no change, but among the metal oxides alone it was hardly better than predicting no change. Barriers for electrons failed the same check (1.6 eV off, no better than no change), and oxynitrides, the interface's own dipole and the other properties are unchecked.", "properties": {"barrier for holes": {"bar": "missed, with an error in a change of 0.63 eV, where 0.5 was allowed and predicting no change gives 1.03", "least_change_taken_as_resolved": "0.65 eV"}}, "failed": {"barrier for electrons": "an error in a change of 1.63 eV, against a bar of 0.50 and 1.60 for predicting no change"}}, "known_limit": "Against 12 measured cases on GaN and SiC, ten of this method's conduction edges were within about 0.8 eV, as often high as low. MgO's was about 3 eV too low, and that of an oxide of Al and Ti 1.5 eV too high. So a change in the barrier for electrons between insulators was no better than predicting none.", "caveats": ["By our own rule, a cell is partly crystallised if its cations' strongest Bragg peak is over half a perfect crystal's. Glassy ones have 0.15 to 0.4 of it, and some lie between.", "The hybrid's gaps of these glasses can miss those of real films by about 2 eV either way. Silica's is 9.9 eV against a measured 8.9 (Afanas'ev and Stesmans, 2000), and MgO's barriers on GaN are 2.3 eV for holes and 0.1 for electrons, against a measured 1.2 and 2.8 (Supardan and colleagues, 2019)."], "quench_ps": 13.8, "partly_crystallised": false, "density_g_cm3": 3.273, "optical_permittivity_zz": 3.772, "gap_ev": {"r2scan": 3.298, "hse06": 4.547, "dielectric_dependent_pbe0": 5.469, "dielectric_dependent_pbe0_with_vibrations": 5.379}, "cations": {"Al": {"anions_around": 4.6, "median_bond_angstrom": 1.811}, "Ti": {"anions_around": 5.45, "median_bond_angstrom": 1.952}}, "largest_force_left_ev_angstrom": 0.03, "structure_from_learned_potential": {"lattice_angstrom": [[11.04, 0.0, 0.0], [0.0, 11.04, 0.0], [0.0, 0.0, 11.04]], "sites_fractional": [["Al", 0.8919, 0.4502, 0.7667], ["O", 0.6565, 0.6707, 0.7945], ["O", 0.4826, 0.9947, 0.0103], ["Al", 0.4694, 0.3973, 0.1152], ["O", 0.5487, 0.2087, 0.143], ["O", 0.3114, 0.1913, 0.4124], ["O", 0.4389, 0.7282, 0.9109], ["Ti", 0.1983, 0.8097, 0.4109], ["O", 0.8487, 0.9902, 0.4108], ["O", 0.2486, 0.5954, 0.2345], ["O", 0.7533, 0.0633, 0.7526], ["O", 0.7305, 0.8901, 0.1906], ["O", 0.1327, 0.8684, 0.8134], ["O", 0.9109, 0.0591, 0.1734], ["Ti", 0.9492, 0.2317, 0.6345], ["Al", 0.5763, 0.5021, 0.384], ["Ti", 0.585, 0.0722, 0.7009], ["O", 0.8493, 0.2884, 0.7619], ["Al", 0.9076, 0.5394, 0.2689], ["Ti", 0.0308, 0.729, 0.7809], ["O", 0.9362, 0.0236, 0.9098], ["Al", 0.1736, 0.4895, 0.8855], ["Al", 0.8339, 0.4288, 0.5194], ["O", 0.6128, 0.8921, 0.7251], ["Ti", 0.3935, 0.6652, 0.2766], ["O", 0.5614, 0.4057, 0.2569], ["O", 0.6094, 0.1927, 0.5933], ["O", 0.3427, 0.3309, 0.2027], ["O", 0.5883, 0.6519, 0.3152], ["Ti", 0.7613, 0.6644, 0.9203], ["Ti", 0.5717, 0.1337, 0.9982], ["O", 0.205, 0.9113, 0.5381], ["O", 0.2699, 0.8254, 0.2533], ["O", 0.7337, 0.189, 0.2994], ["Al", 0.7702, 0.9058, 0.7722], ["Al", 0.2778, 0.7871, 0.8797], ["O", 0.2218, 0.0641, 0.7279], ["Ti", 0.2018, 0.4432, 0.2115], ["O", 0.2546, 0.8555, 0.0286], ["O", 0.5415, 0.4921, 0.5433], ["O", 0.4353, 0.5557, 0.1117], ["Ti", 0.0429, 0.003, 0.7615], ["Al", 0.3121, 0.9574, 0.6467], ["O", 0.3609, 0.8508, 0.751], ["O", 0.935, 0.5067, 0.4234], ["Al", 0.0056, 0.0097, 0.4408], ["Al", 0.6795, 0.2435, 0.4494], ["Ti", 0.7833, 0.0284, 0.273], ["Ti", 0.4317, 0.3157, 0.81], ["O", 0.6643, 0.6735, 0.0589], ["Al", 0.1677, 0.2524, 0.4204], ["O", 0.4931, 0.1447, 0.8193], ["O", 0.0707, 0.9005, 0.3356], ["Ti", 0.0844, 0.5387, 0.5208], ["Ti", 0.8317, 0.1733, 0.8941], ["Al", 0.0476, 0.1392, 0.2022], ["O", 0.4784, 0.7849, 0.1629], ["Ti", 0.8553, 0.9375, 0.0372], ["O", 0.8326, 0.6703, 0.2509], ["O", 0.0251, 0.6285, 0.6559], ["O", 0.1511, 0.0375, 0.1391], ["O", 0.9836, 0.8448, 0.0814], ["O", 0.1809, 0.4396, 0.0349], ["O", 0.5266, 0.2138, 0.3958], ["O", 0.4104, 0.5255, 0.3761], ["O", 0.3965, 0.0454, 0.2324], ["O", 0.0185, 0.4466, 0.8752], ["O", 0.5543, 0.4339, 0.7909], ["O", 0.7688, 0.8454, 0.923], ["O", 0.7672, 0.4999, 0.6507], ["O", 0.4791, 0.6545, 0.6647], ["O", 0.0611, 0.1439, 0.3637], ["Ti", 0.3874, 0.5866, 0.5343], ["O", 0.4356, 0.3176, 0.9683], ["O", 0.8968, 0.2698, 0.0022], ["Ti", 0.1287, 0.8823, 0.1562], ["Ti", 0.0029, 0.3963, 0.0573], ["O", 0.974, 0.4096, 0.6242], ["O", 0.7104, 0.4055, 0.4125], ["O", 0.7297, 0.0707, 0.0161], ["O", 0.1236, 0.2549, 0.5749], ["O", 0.925, 0.675, 0.8883], ["O", 0.0466, 0.1809, 0.7837], ["O", 0.7863, 0.494, 0.8891], ["O", 0.8393, 0.4137, 0.1864], ["O", 0.6737, 0.243, 0.8988], ["O", 0.2441, 0.5224, 0.5802], ["O", 0.3637, 0.2541, 0.6511], ["Al", 0.6631, 0.3982, 0.9077], ["Al", 0.6948, 0.7279, 0.2174], ["O", 0.0762, 0.2853, 0.1573], ["O", 0.8336, 0.2553, 0.518], ["O", 0.3567, 0.7298, 0.4424], ["O", 0.0341, 0.5177, 0.175], ["Al", 0.5031, 0.6774, 0.0436], ["O", 0.6284, 0.4132, 0.0576], ["Al", 0.4168, 0.2, 0.2755], ["Al", 0.4337, 0.1793, 0.5227], ["Ti", 0.6966, 0.3346, 0.1997], ["Al", 0.6108, 0.5469, 0.6799], ["O", 0.1886, 0.6486, 0.8542], ["O", 0.1526, 0.4024, 0.3719], ["O", 0.4432, 0.031, 0.5917], ["O", 0.1093, 0.674, 0.4371], ["Al", 0.507, 0.7732, 0.7679], ["O", 0.9224, 0.8659, 0.7273], ["O", 0.2589, 0.368, 0.8111], ["Ti", 0.203, 0.2308, 0.7148], ["Ti", 0.3884, 0.9265, 0.1282], ["O", 0.9937, 0.0566, 0.5984]]}, "structure_after_r2scan": {"lattice_angstrom": [[10.852, -0.17, 0.122], [-0.17, 10.992, 0.103], [0.122, 0.103, 11.136]], "sites_fractional": [["Al", 0.907, 0.4746, 0.7528], ["O", 0.6573, 0.6731, 0.7964], ["O", 0.4837, 0.9968, 0.0119], ["Al", 0.4729, 0.3787, 0.0985], ["O", 0.5478, 0.211, 0.149], ["O", 0.3089, 0.18, 0.4119], ["O", 0.4388, 0.7438, 0.9204], ["Ti", 0.1855, 0.8099, 0.4274], ["O", 0.8308, 0.9945, 0.4101], ["O", 0.282, 0.5926, 0.2157], ["O", 0.7627, 0.064, 0.7469], ["O", 0.7218, 0.8906, 0.1892], ["O", 0.1343, 0.8746, 0.8267], ["O", 0.9047, 0.066, 0.1742], ["Ti", 0.946, 0.236, 0.631], ["Al", 0.5677, 0.5022, 0.3836], ["Ti", 0.5906, 0.0676, 0.6928], ["O", 0.8558, 0.3036, 0.7566], ["Al", 0.9126, 0.5425, 0.2578], ["Ti", 0.0281, 0.7254, 0.8108], ["O", 0.9389, 0.0236, 0.9109], ["Al", 0.1868, 0.4912, 0.8799], ["Al", 0.8298, 0.4349, 0.5121], ["O", 0.6158, 0.8908, 0.7192], ["Ti", 0.3932, 0.6806, 0.3033], ["O", 0.5607, 0.4285, 0.24], ["O", 0.6116, 0.1916, 0.5847], ["O", 0.3427, 0.3217, 0.1995], ["O", 0.5799, 0.6596, 0.3217], ["Ti", 0.7592, 0.6659, 0.928], ["Ti", 0.57, 0.1402, 0.9975], ["O", 0.1962, 0.9013, 0.5584], ["O", 0.2639, 0.8216, 0.2717], ["O", 0.7345, 0.1963, 0.2954], ["Al", 0.7703, 0.9049, 0.7731], ["Al", 0.2787, 0.7967, 0.8887], ["O", 0.2214, 0.0694, 0.7261], ["Ti", 0.2136, 0.4456, 0.1923], ["O", 0.2513, 0.8573, 0.0412], ["O", 0.5418, 0.5018, 0.545], ["O", 0.4307, 0.5175, 0.0397], ["Ti", 0.0413, 0.9987, 0.7616], ["Al", 0.3109, 0.9572, 0.6521], ["O", 0.3637, 0.8551, 0.7561], ["O", 0.9365, 0.5007, 0.4081], ["Al", 0.9891, 0.0146, 0.4433], ["Al", 0.6809, 0.2469, 0.4427], ["Ti", 0.7721, 0.0326, 0.2704], ["Ti", 0.4395, 0.3033, 0.8045], ["O", 0.6561, 0.6656, 0.0638], ["Al", 0.169, 0.2479, 0.4187], ["O", 0.4947, 0.1331, 0.8067], ["O", 0.0613, 0.9013, 0.353], ["Ti", 0.0966, 0.5044, 0.4935], ["Ti", 0.8417, 0.1756, 0.8851], ["Al", 0.0446, 0.1442, 0.2036], ["O", 0.4682, 0.7691, 0.1614], ["Ti", 0.8481, 0.9424, 0.0376], ["O", 0.8288, 0.6679, 0.2468], ["O", 0.9839, 0.6203, 0.7048], ["O", 0.1536, 0.0421, 0.1547], ["O", 0.9788, 0.8579, 0.0985], ["O", 0.188, 0.4376, 0.0282], ["O", 0.5243, 0.2259, 0.392], ["O", 0.4009, 0.5285, 0.39], ["O", 0.4053, 0.0333, 0.2393], ["O", 0.0282, 0.449, 0.8733], ["O", 0.5609, 0.4268, 0.789], ["O", 0.7597, 0.8491, 0.9252], ["O", 0.767, 0.5044, 0.6414], ["O", 0.4718, 0.6485, 0.6803], ["O", 0.0525, 0.1486, 0.3636], ["Ti", 0.3834, 0.5865, 0.5492], ["O", 0.4438, 0.2781, 0.9644], ["O", 0.9008, 0.2726, 0.9956], ["Ti", 0.1248, 0.8856, 0.1696], ["Ti", 0.0037, 0.4002, 0.0522], ["O", 0.9804, 0.4167, 0.6084], ["O", 0.7044, 0.4101, 0.4056], ["O", 0.7315, 0.0749, 0.0169], ["O", 0.1262, 0.2585, 0.5723], ["O", 0.9272, 0.6891, 0.9357], ["O", 0.0384, 0.1816, 0.7797], ["O", 0.7952, 0.5038, 0.8784], ["O", 0.8459, 0.4196, 0.1715], ["O", 0.6789, 0.2361, 0.8835], ["O", 0.2366, 0.5135, 0.5923], ["O", 0.3679, 0.2565, 0.6467], ["Al", 0.6798, 0.3925, 0.8943], ["Al", 0.6912, 0.7271, 0.2154], ["O", 0.0755, 0.2913, 0.1573], ["O", 0.8334, 0.2627, 0.5129], ["O", 0.354, 0.7339, 0.4618], ["O", 0.0482, 0.5248, 0.1715], ["Al", 0.4906, 0.661, 0.0412], ["O", 0.6415, 0.3938, 0.045], ["Al", 0.4172, 0.192, 0.2743], ["Al", 0.4344, 0.1782, 0.5205], ["Ti", 0.6948, 0.3431, 0.196], ["Al", 0.6132, 0.5508, 0.6816], ["O", 0.1931, 0.6536, 0.8605], ["O", 0.1606, 0.4023, 0.3714], ["O", 0.4429, 0.0285, 0.5853], ["O", 0.1093, 0.6623, 0.4471], ["Al", 0.5074, 0.7727, 0.7739], ["O", 0.9245, 0.8635, 0.7363], ["O", 0.2703, 0.3643, 0.8129], ["Ti", 0.2017, 0.2342, 0.7144], ["Ti", 0.3922, 0.9199, 0.1306], ["O", 0.987, 0.0595, 0.5968]]}, "run_times": ["r²SCAN and HSE06 on the channel's crystal in our DFT code (4 atoms): 11 s on 16 vCPUs (Intel Xeon).", "melt, quench and vibrations of the glass with PET-MAD, 6 runs (110 atoms): 818 to 1,363 s each on 4 vCPUs (Intel Xeon).", "r²SCAN relaxation of the glass in our DFT code, 6 runs (110 atoms): 114 to 442 s each on 16 vCPUs (AMD EPYC, Intel Xeon).", "levels of the glass in our DFT code, once with HSE06 and twice with dielectric-dependent PBE0, 6 runs (110 atoms): 258 to 387 s each on 16 vCPUs (AMD EPYC, Intel Xeon).", "melt and quench of the insulator on the channel with PET-MAD, 10 runs (298 atoms): 894 to 2,779 s each on 16 vCPUs (AMD EPYC, Intel Xeon).", "r²SCAN relaxation of the stack in our DFT code, 10 runs (388 atoms): 297 to 1,218 s each on 16 vCPUs (AMD EPYC, Intel Xeon)."]}